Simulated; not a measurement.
{"formula": "ScTi2Al5", "space_group": "I4/mmm", "property": "pair of antisites", "of": {"defect": "Sc and Ti on each other's sites", "charge": 0}, "method": {"name": "r²SCAN supercell, relaxed in a fixed cell", "program": "dft", "known_error": "It wasn't checked against measurement; in our tests larger cells changed it by up to 0.52 eV, and may change it by more where the two atoms aren't neighbours or leave their sites."}, "notes": ["Two nearby atoms of unlike elements, from among Al, Sc and Ti, were exchanged in a supercell of 72 atoms that repeats every 11.9 Å, and all atoms were relaxed in the fixed cell.", "An element's sites are numbered in the order in which the structure lists them."], "caution": "Some of these results are doubtful; see the notes after them.", "values": {"energy_to_exchange_two_nearby_atoms_eV": 0.33}, "structure": {"cell": {"a": 4.003, "c": 16.61}, "sites": [["Sc", "2a", 0, 0, 0], ["Ti", "4e", 0, 0, 0.2429], ["Al", "2b", 0, 0, 0.5], ["Al", "8g", 0, 0.5, 0.1289]], "relaxed_in": "r²SCAN", "starting_structure": "a calculated one from the Alexandria database"}, "ground_state": {"method": "r²SCAN", "program": "dft", "energy_above_hull_meV_per_atom": 22, "magnetic_order": "none"}, "notes_on_the_results": {"notes": ["Those differ slightly, which adds to the error of any difference between the runs, and can by itself fail a check.", "The cheapest pair is Sc–Ti (4.03 Å), whose exchange takes 0.33 eV.", "The mean distance to the atoms that were nearest to each site goes from 2.90 to 2.86 Å with Ti on Sc's site (12 Al) and from 2.84 to 2.88 Å with Sc on Ti's site (4 Ti and 8 Al).", "It has a net moment of 2.15 μB.", "The final run's finer k-points raised the swap's energy by 0.19 eV, which is included. A learned potential (PET-OMat) gave DFT its first guesses, and found no other low minimum by pushing the atoms around this pair, leaving aside any in which it goes back. Also relaxed: Al1–Ti (4.27 Å), 0.63 eV higher; Al2–Ti (2.76 Å), 0.90 eV higher; Al2–Ti (2.92 Å), 0.99 eV higher. That comparison is only on the relaxation's coarser k-points. Further pairs were relaxed only with that potential, which puts Al1–Sc (2.83 Å) and Al2–Sc (2.93 Å) higher, though it can misrank them."]}, "run_times": {"this_property": ["The learned potential PET-OMat, relaxations of a supercell with an antisite pair (72 atoms, 6 defect positions): 25 s on 16 vCPUs (Intel Xeon).", "r²SCAN relaxation in a fixed cell, 9 runs (72 atoms, 16 k-points): from 21 s (4 steps) to 1.8 min (spin-polarised, 4 steps) on 16 vCPUs (AMD EPYC), summing to 7.8 min.", "r²SCAN single point, 9 runs (72 atoms, spin-polarised): from 49 s (16 k-points) to 5.3 min (5×5×5 k-mesh) on 16 vCPUs (AMD EPYC), summing to 21 min.", "r²SCAN single point, 2 runs (8 atoms): 5 s (144 k-points) and 12 s (1,125 k-points) on 4 vCPUs (Intel Xeon).", "r²SCAN single point, 2 runs (72 atoms, 16 k-points, spin-polarised): 23 to 38 min each on 16 vCPUs (AMD EPYC).", "Together these used 24 vCPU-hours.", "Its runs, timed or not, include those on the perfect crystal."]}}